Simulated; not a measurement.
{"formula": "EuB6", "space_group": "Pm-3m", "property": "relaxed structure and ground state", "method": {"name": "optB86b-vdW", "program": "VASP 6.6.1", "in_general": "The crystal is relaxed with density functional theory in VASP, a plane-wave PAW code, using optB86b-vdW, a nonlocal van der Waals functional, with spin. DFT starts from a learned potential's guess (PET-MAD or PET-OMat) where that lies near the starting structure, and from the starting structure too where the guess goes far. A few collinear magnetic orders are tried wherever a moment survives, and the relaxation keeps the starting symmetry unless such an order lowers it. All this is at 0 K, for perfectly ordered crystals, without zero-point energy, spin–orbit coupling or a Hubbard U. VASP gives the energies, forces and stresses, and our own optimiser moves the atoms and the cell, with the stress corrected for the finite cutoff."}, "notes": ["Eu's 4f electrons are in the valence. Functionals often place such levels poorly, and we haven't tested optB86b-vdW on them."], "caution": "Some of these results are doubtful; see the notes after them.", "values": {"volume_Å3_per_atom": 10.17, "density_g_per_cm3": 5.06, "formation_energy_eV_per_atom": -0.502, "band_gap_eV": 0.0, "magnetic_order": "ferromagnetic", "net_spin_moment_μB_per_formula_unit": 6.82, "largest_atomic_spin_moment_μB": 6.66}, "structure": {"cell": {"a": 4.145}, "sites": [["Eu", "1a", 0, 0, 0], ["B", "6f", 0.2004, 0.5, 0.5]], "relaxed_in": "optB86b-vdW", "starting_structure": "a measured one from the Crystallography Open Database", "before_relaxation": {"space_group": "Pm-3m", "cell": {"a": 4.19}, "sites": [["Eu", "1a", 0, 0, 0], ["B", "6f", 0.2043, 0.5, 0.5]]}}, "measured": ["Measured at an unlisted temperature: a = 4.190 Å (Tarascon et al., Solid State Communications, 1981; COD 1008905). The relaxed volume is 3.2% smaller. In the measured cell, the relaxed fractional coordinates put every atom within 0.02 Å of its measured place."], "notes_on_the_results": {"notes": ["Relaxed EuB₆: space group Pm-3m, 7 atoms in the primitive cell, 10.17 Å³ per atom, 5.06 g/cm³", "Neighbours: Eu has 24 B at 3.05 Å. B has 5 B (1 at 1.66 and 4 at 1.76 Å) and 4 Eu at 3.05 Å.", "Formation energy: −0.502 eV per atom, from bcc Eu (space group Im-3m, antiferromagnetic in optB86b-vdW) and α-rhombohedral B (space group R-3m).", "Magnetism: undecided, since the lowest states are too close to rank with confidence. One has opposed spins and no net moment, and the results here are for another, which is ferromagnetic, with a net moment of 6.82 μB per formula unit (μ₀M = 1.117 T). The moments within atomic spheres, whose radii are about 0.4 of each atom's shortest bond and so grow with it, are Eu 6.66 μB.", "This is the lowest state found from four collinear starts. On the structure relaxed from parallel spins, rougher runs with fewer k-points give the states these energies in meV per Eu, by the share of Eu–Eu pairs that are opposed: parallel, 0; 2/3 at 4.15 Å, +0.5; 1/3 at 4.15 Å, +2.1; all at 4.15 Å, +7.7. With the full k-points, and relaxed only where that promised a gain, the best other state lies 0.3 meV per Eu higher.", "Band gap (optB86b-vdW): none, so it is a metal. The density of states at the Fermi level, averaged over about 0.1 eV, is 0.33 per eV per atom. Its spin polarisation is 86%, in favour of the majority spin."]}, "run_times": {"this_calculation": ["VASP, optB86b-vdW single point, 9 runs (spin-polarised): from 21 s (7 atoms, 54 k-points, light settings) to 3.3 min (14 atoms, 432 k-points) on 16 vCPUs, summing to 10 min.", "The learned potential PET-OMat, finite-difference Hessian to precondition DFT's relaxation (7 atoms): 10 s on 4 vCPUs (AMD EPYC).", "VASP, optB86b-vdW relaxation (7 atoms, 256 k-points, spin-polarised, 3 steps): 70 s on 16 vCPUs (Intel Xeon).", "VASP, optB86b-vdW single point with band energies (7 atoms, 864 k-points, bands at 78 k-points, spin-polarised): 90 s on 16 vCPUs (AMD EPYC).", "Together these used 3.4 vCPU-hours."]}}